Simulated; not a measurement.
{"material": "amorphous Hf₆₄Zr₃₆ oxide", "family": "amorphous high-κ oxides", "design": {"base": "Hf", "second": "Zr", "second_percent": 36, "third": null, "third_percent": 0, "fourth": null, "fourth_percent": 0, "nitrogen": 0}, "nominal_atomic_percent": {"Hf": 21.33, "O": 66.67, "Zr": 12.0}, "method": "The learned potential PET-MAD-S 1.6 cooled 6 melts of about 100 atoms (starting temperature 4300 to 4500 K) at 95 to 290 K/ps, with its pressure corrected to DFT's, to 45% of their starting temperature, and then to 300 K in a few ps. r²SCAN+rVV10 then relaxed each glass's atoms and volume at 0 K. Springs kept the hot anions from pairing. So fast a quench leaves more disorder than a real glass has, and the composition may really crystallise or unmix. VASP then calculated the cells in r²SCAN+rVV10 at one k-point, without spin. A cell counts as relaxed if no force is over 0.15 eV/Å. A learned potential proposes how the ions follow a strain or a field, and directions in which it slides are pinned. That can leave one cell's modulus a fifth too high. The moduli are Voigt's averages, an upper bound. Neighbours are counted within 1.32 times the cation's usual distance to its three nearest anions, and their means are over the cations. The mean bond length averages each kind of bond's median. The formation energy is from the elements' crystals and molecules, whose runs had their own cutoff and k-meshes, with no correction. The electrons' responses are plain r²SCAN's. The spectrum is of independent electrons on a finer mesh, with the empty bands raised by HSE06's shift. Tauc's line is fitted where α is 30,000 to 200,000 per cm, and no gap is given where it ends well below the cells' lowest transitions. The index is at 633 nm, from ε∞ in a finite field, with that spectrum's dispersion.", "check_against_measurements": {"summary": "Against measurements on dense films and bulk glasses of oxides and oxynitrides, this method's mean error, and its root-mean-square error in a change, were: density 1% low and 5% (45 cases); Young's modulus 18% low and 21% (29 cases); index 1% high and 3% (34 cases); dielectric constant κ 3% low and 37% (76 cases); Tauc gap 13% low and 23% (31 cases, and 1 with no value). Over amorphous materials of all sorts, they were 1% high and 2% for 50 bond lengths, and 1% high and 13% for 53 coordination numbers. No formation energy or thermal conductivity was compared.", "properties": {"density": {"bar": "met", "least_change_taken_as_resolved": "12%"}, "Young's modulus": {"bar": "missed, with an error in a change of 21% (23% among films), against a bar of 11% and 64% for predicting no change", "least_change_taken_as_resolved": "26%"}, "refractive index": {"bar": "missed, with an error in a change of 4.1% among films, against a bar of 3.5% and 19% for predicting no change", "least_change_taken_as_resolved": "7%"}, "dielectric constant κ": {"bar": "missed, with an error in a change of 37% (45% among films), against a bar of 15% and 90% for predicting no change", "least_change_taken_as_resolved": "57%"}, "Tauc gap": {"bar": "missed, with an error in a change of 23%, against a bar of 9% and 39% for predicting no change", "least_change_taken_as_resolved": "26%"}, "mean bond length": {"bar": "missed, with an error in a change of 2.7% among films, against a bar of 2% and 22% for predicting no change", "least_change_taken_as_resolved": "4%"}, "mean coordination number": {"bar": "missed, with an error in a change of 13% (15% among films), against a bar of 10% and 69% for predicting no change", "least_change_taken_as_resolved": "17%"}}}, "known_limit": "In the comparison with measurements, five of nine films with much La or Zr had a calculated κ of 1.6 to 1.8 times the measured one, though two of LaLuO₃ had a third too little. So a rise in κ that comes from adding either may not be real.", "density_g_per_cm3": {"mean": 8.02, "standard_error": 0.057, "cells": 6}, "youngs_modulus_gpa": {"mean": 147.718, "standard_error": 7.966, "cells": 6}, "refractive_index": {"mean": 2.126, "standard_error": 0.009, "cells": 4}, "static_dielectric_constant": {"mean": 21.071, "standard_error": 0.425, "cells": 4}, "tauc_gap_ev": {"mean": 5.23, "standard_error": 0.03, "cells": 4}, "mean_coordination": {"mean": 6.395, "standard_error": 0.052, "cells": 6}, "mean_bond_length_angstrom": {"mean": 2.114, "standard_error": 0.004, "cells": 6}, "formation_energy_ev_per_atom": {"mean": -3.696, "standard_error": 0.008, "cells": 6}, "reuss_lower_bound_on_youngs_modulus_gpa": 128.69, "neighbours": {"Hf": {"O": {"number": 6.383, "median_distance_angstrom": 2.108}}, "O": {"Hf": {"number": 2.042, "median_distance_angstrom": 2.108}, "Zr": {"number": 1.155, "median_distance_angstrom": 2.126}}, "Zr": {"O": {"number": 6.417, "median_distance_angstrom": 2.126}}}, "spectrum": {"note": "Near and below the gap it includes the defect states that so fast a quench leaves.", "photon_energy_ev": [4.2, 4.7, 5.2, 5.7, 6.2, 6.7, 7.2, 7.7, 8.2], "epsilon_2": [0.0, 0.0, 0.038, 0.346, 1.313, 2.895, 4.275, 5.248, 5.675]}, "notes_on_the_results": {"remarks": ["2 of the 6 melts showed Bragg peaks at first, and ended amorphous only when cooled again, faster.", "HSE06's highest filled and lowest empty levels at Γ, which may be a defect's, lie 5.13, 4.89, 5.06, 4.89 eV apart in the cells. It puts the six levels on each side of the gap 1.12 eV further apart, on average, than r²SCAN does.", "Tauc's line is fitted to the cells' mean r²SCAN spectrum of independent electrons, raised by that much, where α is 30,000 to 200,000 cm⁻¹. α first reaches 10,000 cm⁻¹ at 5.40 eV and 100,000 cm⁻¹ at 6.05 eV.", "The cells' own indices are 2.130, 2.100, 2.130, 2.144, and those cells' mean density is 7.970 g/cm³."]}, "run_times": ["melt and quench on the learned potential PET-MAD-S 1.6, 6 runs (99 to 102 atoms): 6,183 to 7,429 s each on 4 vCPUs (AMD EPYC).", "r²SCAN+rVV10 relaxation in VASP, 6 runs (99 to 102 atoms): 287 to 1,202 s each on 16 vCPUs (AMD EPYC, Intel Xeon).", "r²SCAN response to a field in VASP, 4 runs (99 to 102 atoms): 1,475 to 4,545 s each on 16 vCPUs (AMD EPYC).", "r²SCAN+rVV10 force constants in VASP, 4 runs (99 to 102 atoms): 515 to 821 s each on 16 vCPUs (AMD EPYC, Intel Xeon).", "r²SCAN+rVV10 elastic constants in VASP, 6 runs (99 to 102 atoms): 889 to 1,185 s each on 16 vCPUs (AMD EPYC, Intel Xeon).", "HSE06 levels in VASP, 4 runs (99 to 102 atoms): 216 to 321 s each on 16 vCPUs (AMD EPYC).", "r²SCAN optical spectrum in VASP, 4 runs (99 to 102 atoms): 567 to 594 s each on 16 vCPUs (AMD EPYC, Intel Xeon)."]}